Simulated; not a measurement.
{"formula": "Gd2Si2O7", "space_group": "P-1", "property": "surface energy and band edges", "of": {"face": "(0 0 1)", "termination": "O, with O at 0.58 Å and O at 0.79 Å beneath it as cut"}, "method": {"name": "r²SCAN on a slab, with HSE06 for the band edges that are marked so", "program": "dft", "known_error": "Magnets with a gap are untested, and on ten faces of other crystals ionisation energies were on average 0.8 eV too low in r²SCAN and 0.4 eV off in HSE06, and up to 1.7 and 1.1 too low."}, "notes": ["The slab was started in the crystal's magnetic order, and no other was tried at the face.", "The band edges are the crystal's own, and leave out the face's states in the gap.", "The moments are sizes, for each element's outermost atoms, however deep those lie. Each is within a sphere whose radius is about 0.4 of its atom's shortest bond, so a change in that bond at the face changes the value by that alone.", "The cut parts a slightly buckled plane of atoms, and a face that ends in the whole plane can have very different values.", "The cut breaks 8.9 Gd–O (2.29 to 2.76 Å) and 4.5 Si–O (1.65 Å) bonds per nm², for the two new faces together.", "The slab's atoms weren't shaken in DFT, so any distortion that orders the orbitals at the face may have been missed. In our tests with a U on six faces whose ions have a choice of orbitals, shaking lowered two surface energies, by 12 and 23%.", "The slab is bare and stoichiometric. A learned potential (PET-OMat, with Tb for Gd) chose its cut and starting positions, from which r²SCAN relaxed it, with its middle held. A reconstruction may have been missed.", "The remaining notes are on the crystal's structure and ground state.", "The gap in r²SCAN is typically 20 to 30% too narrow, by our tests.", "r²SCAN can choose the wrong magnetic order, or give one to a crystal that really has none."], "caution": "Some of these results are doubtful; see the notes after them.", "values": {"surface_energy_J_per_m2": 1.07, "ionisation_energy_eV": 7.14, "electron_affinity_eV": 2.76, "ionisation_energy_hse06_eV": 7.94, "electron_affinity_hse06_eV": 1.53, "gap_at_face_eV": 4.0, "filled_surface_states_above_valence_top_eV": 0.38, "tensile_surface_stress_averaged_over_directions_N_per_m": -0.1, "outer_atoms_move_out_from_slab_middle_A": {"O": -0.42}, "moment_within_spheres_of_topmost_atoms_μB": {"Gd": 6.83}, "their_moment_within_spheres_in_the_crystal_μB": {"Gd": 6.83}}, "structure": {"cell": {"a": 6.679, "b": 6.713, "c": 12.137, "alpha": 94.05, "beta": 90.74, "gamma": 91.53}, "sites": [["Gd", "2i", 0.0518, 0.3267, 0.1165], ["Gd", "2i", 0.118, 0.0873, 0.3598], ["Gd", "2i", 0.3317, 0.8254, 0.1068], ["Gd", "2i", 0.3659, 0.2313, 0.6312], ["Si", "2i", 0.1476, 0.6244, 0.3839], ["Si", "2i", 0.1528, 0.151, 0.8834], ["Si", "2i", 0.3754, 0.7308, 0.5955], ["Si", "2i", 0.4883, 0.67, 0.8248], ["O", "2i", 0.0007, 0.6667, 0.0819], ["O", "2i", 0.0025, 0.9904, 0.8149], ["O", "2i", 0.0328, 0.2322, 0.5721], ["O", "2i", 0.0773, 0.419, 0.3164], ["O", "2i", 0.2276, 0.91, 0.6215], ["O", "2i", 0.2329, 0.0869, 0.0016], ["O", "2i", 0.2894, 0.7759, 0.3157], ["O", "2i", 0.2888, 0.5757, 0.493], ["O", "2i", 0.3028, 0.7101, 0.9059], ["O", "2i", 0.3431, 0.2142, 0.8127], ["O", "2i", 0.3588, 0.4867, 0.1277], ["O", "2i", 0.3784, 0.1376, 0.2093], ["O", "2i", 0.3991, 0.5801, 0.6968], ["O", "2i", 0.4168, 0.173, 0.4453]], "relaxed_in": "r²SCAN", "starting_structure": "a measured one from the Crystallography Open Database", "slab": {"atoms": 88, "thickness_A": 24.2, "surface_cell": {"a": 6.68, "b": 6.71, "gamma": 91.5}}}, "ground_state": {"method": "r²SCAN", "program": "dft", "energy_above_hull_meV_per_atom": 0, "magnetic_order": "ferrimagnetic", "kind_of_order_is_decided_in_this_method": false}, "notes_on_the_results": {"notes": ["Relaxing forms new Si–O bonds of 1.73 Å in place of severed ones.", "It moves Si atoms by up to 1.1 Å, so the values are of a face that has rearranged, and may no longer end as it was cut.", "The surface stress isn't converged with thickness: a thinner slab gives 0.3 N/m.", "Another cut of this face gives 0.84 J/m², as the mean of its two sides.", "The remaining notes are on the crystal's structure and ground state.", "The magnetic order is undecided, since the lowest states are too close to rank with confidence. Its opposed Gd moments are equal, as in an antiferromagnet, and it counts as ferrimagnetic only because no symmetry relates their sites."]}, "run_times": {"this_property": ["The learned potential PET-OMat, first guess at the structure, which DFT may not use (44 atoms): 21 s on 4 vCPUs (AMD EPYC).", "The learned potential PET-OMat, screening and relaxations of candidate slabs, 4 runs: from 3.9 min (at most 96 atoms, 1 face) to 16 min (at most 200 atoms, 6 faces) on 16 vCPUs, summing to 40 min.", "r²SCAN relaxation in a fixed cell, 10 runs (spin-polarised, cell with vacuum): from 47 s (44 atoms, 9 k-points, 7 steps) to 5.5 min (132 atoms, 6 k-points, 7 steps) on 16 vCPUs (AMD EPYC), summing to 26 min.", "r²SCAN single point, 3 runs (spin-polarised): from 64 s (44 atoms, 24 k-points) to 2.2 min (88 atoms, 6 k-points, cell with vacuum) on 4 vCPUs, summing to 5.0 min.", "r²SCAN single point, 15 runs (spin-polarised): from 20 s (44 atoms, 4 k-points, cell with vacuum) to 2.0 min (132 atoms, 6 k-points, cell with vacuum) on 16 vCPUs (AMD EPYC), summing to 15 min.", "r²SCAN single point (88 atoms, 9 k-points, spin-polarised, cell with vacuum): 6 s on one H100 GPU.", "r²SCAN single point with band energies, 6 runs (spin-polarised): from 15 s (44 atoms, 18 k-points, bands at 1 k-point) to 4.4 min (132 atoms, 6 k-points, bands at 17 k-points, cell with vacuum) on 16 vCPUs (AMD EPYC), summing to 18 min.", "r²SCAN single point with band energies (44 atoms, 12 k-points, bands at 1 k-point, spin-polarised): 34 s on 4 vCPUs (AMD EPYC 9R45).", "HSE06 single point with band energies (44 atoms, 12 k-points, bands at 2 k-points, spin-polarised): 57 s on 32 vCPUs (AMD EPYC).", "HSE06 single point, 3 runs (88 atoms, 2 k-points, spin-polarised, cell with vacuum): 23 to 38 min each on 32 vCPUs (AMD EPYC), summing to 87 min.", "HSE06 single point, 2 runs (44 atoms, 4 k-points, spin-polarised, cell with vacuum): 23 to 24 min each on 16 vCPUs (AMD EPYC).", "Together these used 86 vCPU-hours and 6 s of an H100.", "These runs were for 5 cuts of its faces together."]}}